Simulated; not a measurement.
{"formula": "NaTlUF6", "space_group": "P-31c", "property": "band gap", "method": {"name": "HSE06, without phonons or spin–orbit coupling", "program": "dft", "known_error": "We have no test on such magnets, and in our tests on four magnetic dioxides of actinides HSE06 missed the measured gap by 0.3 eV on average."}, "notes": ["Spin–orbit coupling, which is left out, may narrow this gap.", "In our tests on 202 insulators with thallium, it took 0.15 eV off the gap in the median, and up to 1.0.", "The remaining notes are on the crystal's structure and ground state.", "The ground state's moments on uranium are the spins alone, without the orbital moments that spin–orbit coupling brings. The real moments on uranium, and their order, may be quite different, or they may vanish.", "r²SCAN+U can choose the wrong magnetic order, or give one to a crystal that really has none."], "caution": "The crystal's structure or ground state is in some doubt; see the notes after the results.", "structure": {"cell": {"a": 6.056, "c": 11.445}, "sites": [["Na", "2c", "1/3", "2/3", 0.25], ["Tl", "2b", 0, 0, 0], ["U", "2d", "2/3", "1/3", 0.25], ["F", "12i", 0.0154, 0.3814, 0.6456]], "relaxed_in": "r²SCAN+U (U = 1 eV on uranium)", "starting_structure": "a calculated one from the Alexandria database"}, "values": {"band_gap_eV": 3.54, "gap_type": "direct", "valence_top_at": "Γ", "conduction_bottom_at": "Γ", "least_direct_gap_eV": 3.54, "band_gap_with_spin_orbit_eV": null, "sizes_of_the_largest_moments_within_atomic_spheres_μB": {"U": 1.66}}, "ground_state": {"method": "r²SCAN+U", "program": "dft", "energy_above_hull_meV_per_atom": 99, "band_gap_eV": 2.16, "band_gap_with_spin_orbit_eV": 1.77, "magnetic_order": "ferromagnetic", "kind_of_order_is_decided_in_this_method": false}, "notes_on_the_results": {"notes": ["Both edges belong to the majority spin.", "HSE06 with spin–orbit coupling isn't set up here for magnets. The change that the coupling makes in r²SCAN+U would leave a gap of 3.15 eV, but what it does to this partly filled shell there needn't hold in HSE06.", "The remaining notes are on the crystal's structure and ground state.", "The magnetic order is undecided, since the lowest states are too close to rank with confidence."]}, "run_times": {"this_property": ["HSE06 single point with band energies (18 atoms, 32 k-points, bands at 3 k-points, spin-polarised): 2.9 min on 16 vCPUs (Intel Xeon).", "HSE06 single point with band energies (18 atoms, 32 k-points, bands at 3 k-points, spin-polarised): 9.8 min on 32 vCPUs (Intel Xeon).", "PBEsol+U single point, 2 runs (18 atoms, 12 k-points, spin-polarised): 23 to 35 s each on 4 vCPUs (Intel Xeon).", "PBEsol+U search for the lowest filling of the orbitals (18 atoms, 12 k-points, spin-polarised, light settings): 7.9 min on 4 vCPUs (Intel Xeon).", "Together these used 6.6 vCPU-hours."]}}